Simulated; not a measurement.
{"formula": "MnRuP", "space_group": "Pnma", "property": "electric field gradients and quadrupole couplings", "method": {"name": "r²SCAN", "program": "dft", "known_error": "In our tests on 74 crystals, none a known magnet or with a U, 83 quadrupole couplings lay typically 10% from the measured ones, but small ones can be far off, and in four salts with nearly degenerate d orbitals Fe's Mössbauer splittings were mostly 1.6 to 3 times too large."}, "notes": ["The gradients are for atoms at rest. Vzz is the tensor's principal value of largest size. A coupling is the size of eQVzz/h, for the isotope's tabulated quadrupole moment Q (Stone, IAEA, INDC(NDS)-0833, 2021).", "The remaining notes are on the crystal's structure and ground state.", "r²SCAN can give a metal moments that are too large, or that the real one lacks, and can choose the wrong order.", "r²SCAN's large moments on Mn made several metals' volumes over 5% too large in our tests."], "caution": "Some of these results are doubtful; see the notes after them.", "structure": {"cell": {"a": 6.225, "b": 3.721, "c": 6.99}, "sites": [["Mn", "4c", 0.0232, 0.25, 0.1677], ["Ru", "4c", 0.1564, 0.25, 0.5637], ["P", "4c", 0.2826, 0.25, 0.8714]], "relaxed_in": "r²SCAN", "starting_structure": "a calculated one, made by putting other elements into a structure from the Materials Project or the Crystallography Open Database and relaxing it with the learned potential PET-OMat"}, "values": {"sites": {"Mn": {"Vzz_1e21_V_per_m2": -1.14, "asymmetry": 0.76, "isotope": "55Mn", "quadrupole_coupling_size_MHz": 9.12, "highest_NQR_line_MHz": 2.51}, "Ru": {"Vzz_1e21_V_per_m2": -3.52, "asymmetry": 0.37, "isotope": "101Ru", "quadrupole_coupling_size_MHz": 39.1, "highest_NQR_line_MHz": 11.4}, "P": {"Vzz_1e21_V_per_m2": 3.88, "asymmetry": 0.6}}}, "ground_state": {"method": "r²SCAN", "program": "dft", "energy_above_hull_meV_per_atom": 0, "magnetic_order": "antiferromagnetic"}, "notes_on_the_results": {"notes": ["By Löwdin's projections, Mn's d orbitals hold 5.60 electrons, and dxy + dx²−y² − (dxz + dyz)/2 − dz² is −0.02, with z along the axis of Vzz. These counts move charge from anions to cations, so they compare only between sites with like neighbours, and to about 0.03 electron. A positive imbalance makes Vzz more positive, but uneven p orbitals, which aren't counted, often outweigh it.", "At Ru and P, a coarser mesh of k-points may change the gradient by up to a quarter, or by 0.04 × 10²¹ V/m² where it is small.", "The gradients are those of the magnetic state, whose order, uneven filling of the orbitals or slight distortion can give a site a gradient or an asymmetry that the structure's symmetry forbids. Where it makes a site's atoms differ, the largest is given. Vzz runs from −1.14 to +1.03 at Mn, from −3.52 to −3.26 at Ru and from +3.62 to +3.88 at P. An NQR line leaves out the hyperfine field of that order, which would split it.", "The remaining notes are on the crystal's structure and ground state.", "The ground state's bands, in r²SCAN, touch or overlap only slightly, and that functional can close a real gap."]}, "run_times": {"this_property": ["r²SCAN single point with electric field gradients, 2 runs (24 atoms, spin-polarised): 1.9 min (294 k-points) and 3.4 min (550 k-points) on 16 vCPUs (AMD EPYC).", "r²SCAN single point (24 atoms, 294 k-points, spin-polarised): 1.8 min on 16 vCPUs (AMD EPYC).", "Together these used 1.9 vCPU-hours."]}}